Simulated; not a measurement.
{"material": "amorphous Sm₀.₉Nb₀.₁O₁.₆ on GaN", "family": "amorphous insulators on GaN and silicon carbide", "design": {"channel": "GaN", "host": "Sm", "guest": "Nb", "share": 0.1, "nitrogen": 0}, "what": "one cell of amorphous Sm₀.₉Nb₀.₁O₁.₆", "formula": "Nb4Sm34O61", "method": "Quenched from the melt with the learned potential PET-MAD, which also gave the vibrations, and relaxed with its cell in r²SCAN (our DFT code). The gap with vibrations is from one snapshot, so its difference from the gap at rest is noisy. A gap is at Γ. It passes over one filled level for every 20 anions, and up to as many empty ones that are spread over fewer than ten atoms. The optical permittivity is from r²SCAN in VASP.", "check_against_measurements": {"summary": "Barriers for holes were compared with 18 photoemission values from three groups, mostly of simple oxides on GaN. A change of insulator within one group's values was 0.63 eV off, against 1.03 eV for predicting no change, but among the metal oxides alone it was hardly better than predicting no change. Barriers for electrons failed the same check (1.6 eV off, no better than no change), and oxynitrides, the interface's own dipole and the other properties are unchecked.", "properties": {"barrier for holes": {"bar": "missed, with an error in a change of 0.63 eV, where 0.5 was allowed and predicting no change gives 1.03", "least_change_taken_as_resolved": "0.65 eV"}}, "failed": {"barrier for electrons": "an error in a change of 1.63 eV, against a bar of 0.50 and 1.60 for predicting no change"}}, "known_limit": "Against 12 measured cases on GaN and SiC, ten of this method's conduction edges were within about 0.8 eV, as often high as low. MgO's was about 3 eV too low, and that of an oxide of Al and Ti 1.5 eV too high. So a change in the barrier for electrons between insulators was no better than predicting none. Where our DFT code holds a lanthanide's 4f shell in the core, it uses pslibrary's PAW files with an added f projector. That projector was set by agreement with VASP, so a repeat in VASP isn't wholly independent.", "caveats": ["The learned potential treated Sm as Y. DFT has Sm with its 4f shell in the core, so the edges leave out any 4f levels.", "By our own rule, a cell is partly crystallised if its cations' strongest Bragg peak is over half a perfect crystal's. Glassy ones have 0.15 to 0.4 of it, and some lie between.", "The hybrid's gaps of these glasses can miss those of real films by about 2 eV either way. Silica's is 9.9 eV against a measured 8.9 (Afanas'ev and Stesmans, 2000), and MgO's barriers on GaN are 2.3 eV for holes and 0.1 for electrons, against a measured 1.2 and 2.8 (Supardan and colleagues, 2019)."], "quench_ps": 13.8, "partly_crystallised": false, "density_g_cm3": 7.207, "optical_permittivity_zz": 4.269, "gap_ev": {"r2scan": 3.715, "hse06": 4.729, "dielectric_dependent_pbe0": 5.344, "dielectric_dependent_pbe0_with_vibrations": 4.998}, "cations": {"Nb": {"anions_around": 6.0, "median_bond_angstrom": 2.005}, "Sm": {"anions_around": 6.676, "median_bond_angstrom": 2.37}}, "largest_force_left_ev_angstrom": 0.05, "structure_from_learned_potential": {"lattice_angstrom": [[11.329, 0.0, 0.0], [0.0, 11.329, 0.0], [0.0, 0.0, 11.329]], "sites_fractional": [["Sm", 0.4106, 0.0997, 0.3479], ["Sm", 0.8547, 0.4748, 0.9901], ["O", 0.1836, 0.569, 0.7731], ["Nb", 0.5582, 0.5607, 0.1591], ["Sm", 0.9508, 0.8499, 0.949], ["O", 0.7576, 0.1081, 0.7241], ["Sm", 0.8642, 0.1289, 0.0639], ["Sm", 0.9468, 0.2105, 0.736], ["O", 0.8069, 0.3173, 0.8499], ["O", 0.9464, 0.8329, 0.6133], ["Sm", 0.2541, 0.481, 0.6126], ["O", 0.3337, 0.4825, 0.4283], ["O", 0.1754, 0.8416, 0.5166], ["Sm", 0.2462, 0.6711, 0.3955], ["O", 0.6333, 0.3195, 0.6829], ["O", 0.6417, 0.6442, 0.3006], ["O", 0.1966, 0.3027, 0.5988], ["Sm", 0.3237, 0.4582, 0.2299], ["O", 0.4691, 0.1398, 0.1647], ["O", 0.0815, 0.2591, 0.8688], ["Sm", 0.5164, 0.7915, 0.3582], ["Sm", 0.617, 0.1408, 0.5687], ["Sm", 0.0611, 0.3157, 0.1823], ["O", 0.8717, 0.5951, 0.559], ["O", 0.9041, 0.6842, 0.0639], ["O", 0.8101, 0.8111, 0.8281], ["O", 0.6845, 0.2566, 0.4285], ["O", 0.4387, 0.2235, 0.5109], ["Sm", 0.2574, 0.7202, 0.8747], ["O", 0.9234, 0.3541, 0.6077], ["Sm", 0.4595, 0.9653, 0.8205], ["O", 0.9989, 0.0915, 0.5907], ["Nb", 0.3312, 0.9035, 0.5521], ["O", 0.3952, 0.7398, 0.5186], ["Nb", 0.754, 0.623, 0.4378], ["Sm", 0.0883, 0.9428, 0.686], ["Sm", 0.1564, 0.9655, 0.229], ["Sm", 0.7767, 0.4594, 0.6885], ["O", 0.6196, 0.6919, 0.0758], ["Sm", 0.9959, 0.8277, 0.4281], ["O", 0.4429, 0.6764, 0.8367], ["O", 0.7568, 0.1355, 0.2217], ["Sm", 0.6138, 0.0192, 0.112], ["Sm", 0.0782, 0.6345, 0.14], ["Sm", 0.983, 0.4504, 0.4541], ["Sm", 0.0091, 0.6512, 0.7012], ["O", 0.1144, 0.5915, 0.5259], ["O", 0.0853, 0.7908, 0.8126], ["O", 0.1385, 0.9056, 0.0422], ["O", 0.5401, 0.9081, 0.974], ["O", 0.4071, 0.6413, 0.254], ["O", 0.5306, 0.419, 0.2778], ["O", 0.3138, 0.8722, 0.7198], ["O", 0.9986, 0.0267, 0.8459], ["O", 0.9148, 0.5342, 0.8145], ["O", 0.7439, 0.0114, 0.4994], ["Sm", 0.7677, 0.775, 0.1816], ["Sm", 0.6385, 0.7532, 0.8927], ["O", 0.6521, 0.5773, 0.7928], ["O", 0.2202, 0.6073, 0.0198], ["Sm", 0.5137, 0.4004, 0.4797], ["O", 0.1196, 0.7693, 0.2829], ["O", 0.3331, 0.3547, 0.8371], ["O", 0.8593, 0.7283, 0.3446], ["O", 0.0063, 0.9987, 0.3501], ["Sm", 0.3403, 0.2116, 0.6993], ["O", 0.1347, 0.5005, 0.2771], ["O", 0.5204, 0.1303, 0.7481], ["O", 0.2325, 0.1367, 0.3139], ["O", 0.2454, 0.328, 0.0935], ["O", 0.6933, 0.4754, 0.1113], ["O", 0.9961, 0.2732, 0.3671], ["O", 0.3381, 0.9103, 0.3476], ["O", 0.6948, 0.1227, 0.9631], ["O", 0.6641, 0.7562, 0.5085], ["O", 0.6243, 0.8949, 0.2519], ["O", 0.8173, 0.4817, 0.3541], ["Sm", 0.4862, 0.4811, 0.8457], ["Sm", 0.4025, 0.2481, 0.0123], ["O", 0.0312, 0.4636, 0.0533], ["O", 0.4747, 0.9824, 0.5142], ["O", 0.5609, 0.314, 0.9239], ["O", 0.5882, 0.8488, 0.7259], ["Sm", 0.5373, 0.6704, 0.6439], ["O", 0.25, 0.0555, 0.596], ["Sm", 0.1664, 0.4306, 0.918], ["Sm", 0.7213, 0.3363, 0.2517], ["Sm", 0.7667, 0.9038, 0.6595], ["Nb", 0.6674, 0.2212, 0.8278], ["O", 0.4467, 0.4832, 0.0611], ["O", 0.8724, 0.3146, 0.119], ["O", 0.3261, 0.1066, 0.8901], ["O", 0.8218, 0.9317, 0.0786], ["Sm", 0.8505, 0.1177, 0.3931], ["O", 0.6472, 0.5294, 0.537], ["O", 0.4405, 0.4936, 0.6517], ["Sm", 0.1426, 0.0922, 0.9546], ["Sm", 0.1299, 0.1709, 0.4749], ["O", 0.0541, 0.1284, 0.1196]]}, "structure_after_r2scan": {"lattice_angstrom": [[11.174, -0.144, 0.022], [-0.144, 11.328, -0.314], [0.022, -0.314, 11.769]], "sites_fractional": [["Sm", 0.4152, 0.1613, 0.36], ["Sm", 0.835, 0.463, 0.988], ["O", 0.206, 0.5485, 0.7579], ["Nb", 0.5259, 0.5659, 0.1655], ["Sm", 0.9628, 0.8359, 0.9457], ["O", 0.7551, 0.1154, 0.725], ["Sm", 0.8381, 0.1194, 0.0203], ["Sm", 0.9514, 0.227, 0.715], ["O", 0.8253, 0.27, 0.8816], ["O", 0.9896, 0.8221, 0.627], ["Sm", 0.2559, 0.4492, 0.5934], ["O", 0.3483, 0.4946, 0.4295], ["O", 0.1909, 0.8373, 0.5081], ["Sm", 0.2611, 0.6678, 0.3948], ["O", 0.6359, 0.3483, 0.7228], ["O", 0.6387, 0.667, 0.3342], ["O", 0.1024, 0.3079, 0.5725], ["Sm", 0.3044, 0.4115, 0.2418], ["O", 0.4583, 0.1364, 0.1696], ["O", 0.1293, 0.2348, 0.8168], ["Sm", 0.6139, 0.8635, 0.4293], ["Sm", 0.63, 0.1729, 0.5732], ["Sm", 0.0402, 0.2997, 0.183], ["O", 0.888, 0.5862, 0.5547], ["O", 0.9072, 0.6739, 0.0545], ["O", 0.8441, 0.7712, 0.8065], ["O", 0.6181, 0.2424, 0.3981], ["O", 0.4141, 0.2773, 0.5445], ["Sm", 0.2905, 0.7604, 0.9337], ["O", 0.8451, 0.3347, 0.5949], ["Sm", 0.4894, 0.9773, 0.8169], ["O", 0.9909, 0.0629, 0.606], ["Nb", 0.3332, 0.933, 0.5226], ["O", 0.4212, 0.7839, 0.4773], ["Nb", 0.7652, 0.6193, 0.4358], ["Sm", 0.1182, 0.9469, 0.7042], ["Sm", 0.1498, 0.955, 0.2211], ["Sm", 0.7784, 0.4973, 0.6967], ["O", 0.5807, 0.7048, 0.092], ["Sm", 0.9943, 0.8034, 0.4366], ["O", 0.4629, 0.6812, 0.8401], ["O", 0.7264, 0.1267, 0.1796], ["Sm", 0.5865, 0.9855, 0.1122], ["Sm", 0.0705, 0.6163, 0.1509], ["Sm", 0.9715, 0.4172, 0.4663], ["Sm", 0.0415, 0.6438, 0.7047], ["O", 0.1292, 0.5809, 0.5251], ["O", 0.1263, 0.7917, 0.8232], ["O", 0.1675, 0.9049, 0.0362], ["O", 0.4727, 0.8872, 0.9763], ["O", 0.3837, 0.6199, 0.2397], ["O", 0.5136, 0.4195, 0.2716], ["O", 0.3558, 0.8873, 0.6832], ["O", 0.9858, 0.0201, 0.8645], ["O", 0.9489, 0.4887, 0.8046], ["O", 0.734, 0.0201, 0.4985], ["Sm", 0.7628, 0.734, 0.1794], ["Sm", 0.66, 0.7544, 0.9006], ["O", 0.6931, 0.5602, 0.869], ["O", 0.2118, 0.6115, 0.0176], ["Sm", 0.5295, 0.4329, 0.4775], ["O", 0.1331, 0.7702, 0.2786], ["O", 0.349, 0.3529, 0.858], ["O", 0.8893, 0.6662, 0.32], ["O", 0.996, 0.9779, 0.3487], ["Sm", 0.3244, 0.2117, 0.7212], ["O", 0.1192, 0.4804, 0.2803], ["O", 0.5184, 0.1547, 0.7419], ["O", 0.235, 0.244, 0.3263], ["O", 0.2253, 0.2821, 0.0729], ["O", 0.6986, 0.5157, 0.1446], ["O", 0.9548, 0.24, 0.3563], ["O", 0.2797, 0.002, 0.372], ["O", 0.6279, 0.097, 0.9406], ["O", 0.7863, 0.7919, 0.4951], ["O", 0.6856, 0.9097, 0.2665], ["O", 0.7685, 0.4558, 0.3862], ["Sm", 0.4998, 0.4829, 0.8428], ["Sm", 0.4203, 0.2437, 0.0115], ["O", 0.026, 0.4442, 0.0498], ["O", 0.4843, 0.0211, 0.4899], ["O", 0.5975, 0.3296, 0.9501], ["O", 0.6201, 0.8463, 0.7233], ["Sm", 0.4814, 0.7054, 0.6531], ["O", 0.2455, 0.0668, 0.5954], ["Sm", 0.1613, 0.4349, 0.9052], ["Sm", 0.6959, 0.3306, 0.2362], ["Sm", 0.8136, 0.9178, 0.6655], ["Nb", 0.6635, 0.2272, 0.8328], ["O", 0.4416, 0.467, 0.062], ["O", 0.852, 0.3064, 0.1113], ["O", 0.3323, 0.0968, 0.8834], ["O", 0.7727, 0.896, 0.0307], ["Sm", 0.8206, 0.0758, 0.3371], ["O", 0.6441, 0.5975, 0.5594], ["O", 0.4461, 0.5095, 0.6546], ["Sm", 0.148, 0.106, 0.9631], ["Sm", 0.1097, 0.1406, 0.4584], ["O", 0.0189, 0.1016, 0.1184]]}, "run_times": ["r²SCAN and HSE06 on the channel's crystal in our DFT code (4 atoms): 11 s on 16 vCPUs (Intel Xeon).", "melt, quench and vibrations of the glass with PET-MAD, 6 runs (99 atoms): 1,096 to 3,102 s each on 4 vCPUs (AMD EPYC, Intel Xeon).", "r²SCAN relaxation of the glass in our DFT code, 6 runs (99 atoms): 190 to 900 s each on 16 vCPUs (AMD EPYC, Intel Xeon).", "levels of the glass in our DFT code, once with HSE06 and twice with dielectric-dependent PBE0, 6 runs (99 atoms): 248 to 520 s each on 16 vCPUs (AMD EPYC, Intel Xeon).", "melt and quench of the insulator on the channel with PET-MAD, 10 runs (281 atoms): 1,235 to 3,147 s each on 16 vCPUs (AMD EPYC).", "r²SCAN relaxation of the stack in our DFT code, 10 runs (371 atoms): 451 to 1,126 s each on 16 vCPUs (AMD EPYC, Intel Xeon)."]}